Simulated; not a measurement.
{"formula": "AsOCl", "space_group": "C2", "property": "spin–orbit splittings at the band edges", "method": {"name": "r²SCAN with spin–orbit coupling", "program": "dft", "known_error": "In our tests on 11 semiconductors with no atom heavier than tellurium, r²SCAN's split-off energies were typically 5% under the measured ones (in Carrier and Wei, arXiv:cond-mat/0403409), while its gaps are usually too narrow, and its spin splittings have had only one test against measurement (Sakano et al., arXiv:1205.3005)."}, "notes": ["The bands, and so the gap, were made self-consistent with spin–orbit coupling, with no atom moved.", "Coordinates of k are in the reciprocal axes of the conventional cell.", "The remaining notes are on the crystal's structure and ground state.", "The gap in r²SCAN+rVV10 is typically 20 to 30% too narrow, by our tests."], "values": {"r²SCAN_gap_without_the_coupling_eV": 3.66, "r²SCAN_gap_with_the_coupling_eV": 3.63, "valence_top_at": "zone-boundary point k = (1, 0, −0.5)", "conduction_bottom_at": "near k = (0.85, 0, −0.59)", "valence_spin_splitting_meV": 0, "valence_spin_splitting_coefficient_α_eV_Å": "under 0.05", "conduction_spin_splitting_meV": 50}, "structure": {"cell": {"a": 10.15, "b": 4.467, "c": 5.886, "beta": 105.63}, "sites": [["As", "4c", 0.2011, 0, 0.3044], ["O", "4c", 0.231, 0.3796, 0.3951], ["Cl", "4c", 0.108, 0.4411, 0.814]], "relaxed_in": "r²SCAN+rVV10", "starting_structure": "a calculated one from the Alexandria database"}, "ground_state": {"method": "r²SCAN+rVV10", "program": "dft", "energy_above_hull_meV_per_atom": 0, "magnetic_order": "none"}, "notes_on_the_results": {"notes": ["Without the coupling, neither edge is a threefold level that lies clear of the other bands, so no split-off energy is given.", "Spins at the valence edge: the band's two branches lie within 1 meV of each other. Near the zone-boundary point k = (1, 0, −0.5) they have no splitting that is linear in k, or one with a coefficient under 0.05 eV Å. The fit gives about 0.039, which is too small to be resolved here.", "Spins at the conduction edge: the band's two branches lie 50 meV apart. The edge lies 0.158 Å⁻¹ from the zone-boundary point k = (1, 0, −0.5), where time reversal makes them meet, and 28 meV lower than the band there. The mean of the two branches is lower at the edge too, and without the coupling the edge already lies 0.16 Å⁻¹ from that point. So it has been moved by something besides the splitting, and no linear coefficient describes it. Close to that point the band's branches part by 2αk, with α of 0.23 eV Å along [3 0 2] and next to nothing across it, which doesn't count as the edge's.", "The remaining notes are on the crystal's structure and ground state.", "The crystal's relaxation began in space group P1 with 6 atoms in the primitive cell, and ended within 0.03 Å of the higher symmetry of space group C2."]}, "run_times": {"this_property": ["r²SCAN single point, 2 runs (6 atoms): 14 s (72 k-points) and 25 s (350 k-points) on 4 vCPUs (Intel Xeon).", "r²SCAN single point with band energies, 2 runs (6 atoms, 72 k-points): 11 s (bands at 7 k-points) and 39 s (bands at 251 k-points) on 4 vCPUs (Intel Xeon).", "r²SCAN+SOC single point with band energies (6 atoms, 72 k-points, with a search for the band edges over many further k-points): 16 s on 16 vCPUs (Intel Xeon).", "Together these used 10 vCPU-minutes."]}}